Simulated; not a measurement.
{"formula": "Ba3LaBiS6", "space_group": "R-3c", "property": "dielectric response", "method": {"name": "r²SCAN perturbation theory for the field, and r²SCAN+rVV10 finite displacements for the vibrations, at 0 K", "program": "dft", "known_error": "In our tests of r²SCAN on salts of Pb or Bi, without spin–orbit coupling, the static permittivity was typically 17% from the measured one and up to 68% (12 crystals), and no electronic permittivity under 10 was compared with a measurement."}, "notes": ["The indices and the reflectance, at normal incidence, hold well below the gap and above the vibrations, and the polarisability is by Clausius and Mossotti's relation. A single permittivity is a mean over directions, and the single index and the reflectance follow from the mean electronic permittivity. The principal indices are listed lowest first, and the birefringence is their spread.", "Tensors have x along a and y in the plane of a and b, and a Born tensor is that of the atom at its site's listed position, with a row for each direction of the field.", "The listed frequencies are harmonic, at Γ and transverse, with each degenerate set given once. Stability away from Γ wasn't calculated.", "The remaining notes are on the crystal's structure and ground state.", "Without spin–orbit coupling, the gap in r²SCAN+rVV10 of a compound of Pb, Bi or Po can be far wider than the real one, as it is in PbTe and Bi₂Te₃.", "With spin–orbit coupling a gap in r²SCAN+rVV10 is usually too narrow, so it needn't be nearer the real one than the gap without."], "values": {"static_permittivity": 19.4, "electronic_permittivity": 5.9, "ionic_permittivity": 13.5, "refractive_index": 2.43, "principal_refractive_indices": [2.365, 2.365, 2.554], "birefringence": 0.189, "reflectance_below_the_gap": 0.174, "electronic_polarisability_Å3_per_formula_unit": 46.7, "static_permittivity_tensor": [[16.1, 0, 0], [0, 16.1, 0], [0, 0, 26.0]], "electronic_permittivity_tensor": [[5.59, 0, 0], [0, 5.59, 0], [0, 0, 6.52]], "born_charges_e": [{"site": "Ba", "mean": 2.79, "tensor": [[2.89, 0, 0], [0, 3.05, 0.41], [0, 0.2, 2.43]]}, {"site": "La", "mean": 3.49, "tensor": [[2.32, 0, 0], [0, 2.32, 0], [0, 0, 5.83]]}, {"site": "Bi", "mean": 4.48, "tensor": [[3.78, 0.13, 0], [-0.13, 3.78, 0], [0, 0, 5.89]]}, {"site": "S", "mean": -2.72, "tensor": [[-2.11, 0.65, -0.23], [0.41, -2.9, 0.49], [-0.27, 0.42, -3.17]]}], "infrared_active_frequencies_cm-1": [60, 66, 68, 77, 80, 101, 106, 108, 138, 140, 149, 149, 150, 194, 207, 209, 244], "permittivity_that_each_adds": [0.29, 0.72, 0.01, 0.01, 0.42, 0.61, 1.92, 0.28, 0.35, 0.16, 5.33, 0.39, 0.88, 0.1, 1.48, 0.02, 0.53], "other_optical_frequencies_cm-1": [59, 68, 71, 72, 79, 85, 87, 110, 112, 116, 125, 130, 131, 145, 166, 185, 190, 199, 211, 243, 259, 260, 271, 283, 297], "highest_polar_longitudinal_frequency_cm-1": 292}, "structure": {"cell": {"a": 12.252, "c": 14.537}, "sites": [["Ba", "18e", 0.3806, 0, 0.25], ["La", "6a", 0, 0, 0.25], ["Bi", "6b", 0, 0, 0], ["S", "36f", 0.0273, 0.1911, 0.3822]], "relaxed_in": "r²SCAN+rVV10", "starting_structure": "a guess, made by putting other elements into another crystal's structure, and relaxing or resizing it with learned potentials"}, "ground_state": {"method": "r²SCAN+rVV10", "program": "dft", "energy_above_hull_meV_per_atom": 0, "magnetic_order": "none"}, "notes_on_the_results": {"notes": ["Of the 13.5 that the ions add to the mean permittivity, 5.33 comes from the vibration at 149 cm⁻¹ (kinetic energy 75% S, 14% La and 10% Ba), 1.92 from that at 106 cm⁻¹ (64% Ba and 25% Bi) and 1.48 from that at 207 cm⁻¹ (87% S). The lowest vibration that adds 0.1 or more is at 60 cm⁻¹ (56% Bi and 30% Ba), and adds 0.29. The polar vibrations' mean frequency, weighted by what each adds and taken over inverse squares, is 120 cm⁻¹.", "The lowest optical vibration's kinetic energy is 48% La, 34% Ba and 17% S, and the highest one's 100% S.", "The structure's symmetry forbids piezoelectricity."]}, "run_times": {"this_property": ["r²SCAN+rVV10 finite-difference Γ-point phonons with their ground state (22 atoms, 32 k-points): 1.8 min on 16 vCPUs (AMD EPYC).", "r²SCAN DFPT permittivity and Born charges with their ground state (22 atoms, 32 k-points, further k-points of its own for the field's response): 46 s on 16 vCPUs (AMD EPYC).", "Together these used 42 vCPU-minutes."]}}